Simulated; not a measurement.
{"formula": "CaCo2P2", "space_group": "I4/mmm", "property": "magnetic moments under pressure", "method": {"name": "r²SCAN, from cells of slightly less and more volume with the shape and atoms relaxed, at 0 K", "program": "dft", "known_error": "In our tests of r²SCAN on three strongly magnetic metals, the net moment's fall with pressure was within 12% of the measured one in two of them, but three times too small in YFe₂, and in 29 crystals whose d ln m/d ln V was 1 or more, another meta-GGA found no magnetic order in half, and typically differed by a factor of two in the rest."}, "notes": ["The remaining notes are on the crystal's structure and ground state.", "r²SCAN can give a metal moments that are too large, or that the real one lacks, and can choose the wrong order."], "values": {"log_moment_slope_with_log_volume": 0.44, "hydrostatic_bulk_modulus_GPa": 94.5}, "structure": {"cell": {"a": 3.84, "c": 9.528}, "sites": [["Ca", "2a", 0, 0, 0], ["Co", "4d", 0, 0.5, 0.25], ["P", "4e", 0, 0, 0.366]], "relaxed_in": "r²SCAN", "starting_structure": "a calculated one from the Materials Project"}, "ground_state": {"method": "r²SCAN", "program": "dft", "energy_above_hull_meV_per_atom": 0, "magnetic_order": "ferromagnetic"}, "notes_on_the_results": {"notes": ["With 2% less and more volume (steps of 0.02 in ln V), and the shape and atoms relaxed, in the same magnetic order, the pressure changes by +2.08 and −1.70 GPa, which is a bulk modulus of 94.5 GPa. Each 1% of volume changes a by 0.20% and c by 0.61%.", "The integral of the spin density's size, which is 0.34 μB per atom, changes by −0.95% when squeezed and by +0.80% when stretched, so d ln m/d ln V is 0.44. The net moment changes by −0.021 and +0.019 μB per formula unit."]}, "run_times": {"this_property": ["r²SCAN relaxation in a fixed cell, 7 runs (5 atoms, 1,600 k-points, spin-polarised): from 30 s to 43 s (both of those: 1 step) on 16 vCPUs, summing to 4.3 min."]}}